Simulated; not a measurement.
{"formula": "LaTa2Fe9", "space_group": "R-3m", "property": "Bader charges", "method": {"name": "r²SCAN, with Bader's analysis of the density", "program": "our DFT code", "known_error": "In our tests on over 100 crystals, our DFT code's and VASP's mean charges of an element differed by 0.01 e in the median, and by about 0.3 e at most, in perchlorates, where our DFT code's match a calculation with all the electrons."}, "notes": ["Sites are numbered by element in the order of the structure's list, and are given only where an element's atoms differ by 0.05 e or more.", "A Bader charge is not an oxidation state: in a salt it's usually smaller, and in an alloy it also counts how the atoms share the space.", "Our own script averages the atoms' charges, and gives any maximum of the density on a bond between two like atoms of a non-metal or metalloid to those atoms.", "Electrons between the atoms, as in an electride, count as an atom's unless the density has a maximum there.", "The values leave out spin–orbit coupling.", "The remaining notes are on the crystal's structure and ground state.", "r²SCAN puts the magnetic metals Cr, Fe and Co too low in energy beside many of their compounds, so one that has been made can seem unstable, most of all where that element is among its competing phases.", "The magnetic orders were compared without spin–orbit coupling, which is strong on Ta, and can change which is lowest.", "r²SCAN can give a metal moments that are too large, or that the real one lacks, and can choose the wrong order."], "structure": {"cell": {"a": 4.976, "c": 23.97}, "sites": [["La", "3a", 0, 0, 0], ["Ta", "6c", 0, 0, 0.1452], ["Fe", "3b", 0, 0, 0.5], ["Fe", "6c", 0, 0, 0.3331], ["Fe", "18h", 0.1652, 0.8348, 0.2459]], "relaxed_in": "r²SCAN", "starting_structure": "a guess, made by putting other elements into a known structure and scaling its cell"}, "values": {"mean_charges_e": {"La": 1.26, "Ta": 0.86, "Fe": -0.33}, "charges_of_unlike_sites_e": {"Fe1": -0.38, "Fe2": -0.21, "Fe3": -0.36}, "mean_basin_volumes_Å3": {"La": 18.9, "Ta": 16.1, "Fe": 13.4}}, "ground_state": {"method": "r²SCAN", "program": "our DFT code", "energy_above_hull_meV_per_atom": 84, "magnetic_order": "ferrimagnetic"}, "run_times": {"this_property": ["Our DFT code, r²SCAN single point with Bader charges (12 atoms, 784 k-points, spin-polarised): 92 s on 16 vCPUs (Intel Xeon)."]}}